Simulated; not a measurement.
{"formula": "Y3CoGe2", "space_group": "Pnma", "property": "Bader charges", "method": {"name": "r²SCAN, with Bader's analysis of the density", "program": "our DFT code", "known_error": "In our tests on over 100 crystals, our DFT code's and VASP's mean charges of an element differed by 0.01 e in the median, and by about 0.3 e at most, in perchlorates, where our DFT code's match a calculation with all the electrons."}, "notes": ["Sites are numbered by element in the order of the structure's list, and are given only where an element's atoms differ by 0.05 e or more.", "A Bader charge is not an oxidation state: in a salt it's usually smaller, and in an alloy it also counts how the atoms share the space.", "Our own script averages the atoms' charges, and gives any maximum of the density on a bond between two like atoms of a non-metal or metalloid to those atoms.", "Electrons between the atoms, as in an electride, count as an atom's unless the density has a maximum there.", "The remaining notes are on the crystal's structure and ground state.", "r²SCAN puts the magnetic metals Cr, Fe and Co too low in energy beside many of their compounds, so one that has been made can seem unstable, most of all where that element is among its competing phases.", "r²SCAN can give a metal moments that are too large, or that the real one lacks, and can choose the wrong order."], "values": {"mean_charges_e": {"Y": 1.55, "Co": -0.93, "Ge": -1.86}, "charges_of_unlike_sites_e": {"Y1": 1.6, "Y2": 1.5, "Y3": 1.54, "Ge1": -1.98, "Ge2": -1.74}, "mean_basin_volumes_Å3": {"Y": 17.3, "Co": 19.4, "Ge": 31.2}}, "structure": {"cell": {"a": 11.501, "b": 4.174, "c": 11.145}, "sites": [["Y", "4c", 0.0541, 0.25, 0.1302], ["Y", "4c", 0.223, 0.25, 0.8006], ["Y", "4c", 0.3792, 0.25, 0.059], ["Co", "4c", 0.1304, 0.25, 0.3736], ["Ge", "4c", 0.3078, 0.25, 0.4972], ["Ge", "4c", 0.4825, 0.25, 0.8167]], "relaxed_in": "r²SCAN", "starting_structure": "a calculated one from the Alexandria database"}, "ground_state": {"method": "r²SCAN", "program": "our DFT code", "energy_above_hull_meV_per_atom": 49, "magnetic_order": "ferrimagnetic"}, "run_times": {"this_property": ["Our DFT code, r²SCAN single point with Bader charges (24 atoms, 192 k-points, spin-polarised): 2.5 min on 16 vCPUs (AMD EPYC)."]}}